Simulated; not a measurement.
{"subject": "Segregation of As in place of Si to the coincidence interface of Pnma NiSi(010) with Ta-terminated WC-type TaN(0001)", "series": ["Guests in place of Si at the coincidence interface of Pnma NiSi(010) with Ta-terminated WC-type TaN(0001), in which the guest changes", "As in place of Si at the interfaces of NiSi (MnP type), in which the other material or the faces that meet changes"], "method": "Plane-wave PAW r²SCAN, at a cutoff of 510 eV, with no spin–orbit coupling, zero-point energy or entropy. The periodic cell has 277 sites and one guest for every 1.42 nm² of the interface, 7.6 Å from its images. Its size is fixed, and its second interface, whose atoms are held, is 12.4 Å away across the NiSi. The learned potential PET-MAD proposed forms at the interface from 98 starts. r²SCAN relaxed 14 of those forms, mostly the likeliest to be lowest. The perfect crystal, in a cell of 96 sites, was searched likewise. Throughout, the perfect crystal included, the guest replaces one Si atom. It may prefer another sort of site, which isn't compared here. A guest beside a vacancy wasn't tried, and a large one may lie lower there. Nor was it tried on the sites of the TaN or inside that, where it may lie lower. Relaxations ran to 0.015 eV/Å, looser than the program's default, on 3 k-points with a Gaussian smearing of 0.25 eV. Each energy is a single point on 19 k-points, at a smearing of 0.15 eV, with a search for lower electronic states, extrapolated to no smearing. In those the program solves a few k-points and interpolates to the rest, which isn't its default, and the search's trials take a coarser mesh. The other cells' meshes are about as dense. The other methods are such single points on r²SCAN's lowest structures, scaled to their own volume of NiSi: PBEsol (480 eV, lengths × 0.9978) and RPBE (480 eV, lengths × 1.0162). Neighbours are an element's atoms up to 1.25 times as far as its nearest. A segregation energy is a form's energy less that of the guest's lowest form in the perfect crystal, so a negative one means that the interface binds it. Whether the guest would dissolve or precipitate isn't tested.", "known_errors": "In our tests on 6 cases at interfaces, twice the area moved the lowest segregation energy by 0.04 eV on average (8% of the mean size, and at most 0.11 eV), and the change in the work of separation by 0.07 eV on average (8% of the mean size, and at most 0.18 eV). Harder searches on other potentials found a form over 0.05 eV lower, in the bulk or at the interface, in none of 20 random cases, and on the faces in 4 of 20. None of those tests had a compound wire or SiO2. ", "lab_check": "Too few measurements could be compared to pass or fail our segregation energies at interfaces. Against the only one, a loosely measured enthalpy at Al's interface with Al₂O₃, r²SCAN bound the guest too weakly, by 57% of the measured size.", "clean_interface": {"method": "r²SCAN", "surface_cells_of_wire_and_partner": [5, 19], "angle_between_their_shortest_lattice_vectors_deg": 7.4, "wire_strain_percent": 0, "partner_principal_strains_percent": [3.5, -3.0], "wire_thickness_A": 12.4, "partner_thickness_A": 10.9, "wire_atoms_in_a_full_layer": 20, "wire_atoms_added_at_the_interface": 4, "wires_outer_layers": [{"atoms": 24, "spacing_from_the_partners_first_layer_A": 2.2}], "pairs_across_the_interface": {"Ni-N": {"shortest_A": 3.49}, "Ni-Ta": {"shortest_A": 2.49, "within_3.53_A": {"pairs_per_nm2": 27.4, "mean_A": 2.88}}, "Si-N": {"shortest_A": 3.63}, "Si-Ta": {"shortest_A": 2.53, "within_3.37_A": {"pairs_per_nm2": 25.3, "mean_A": 2.79}}}, "work_of_separation_J_m2": 4.55, "parted_face": "The faces keep the interface's own arrangement or number of atoms, so they aren't both perfect.", "work_of_adhesion_against_a_perfect_face_J_m2": 4.51, "work_of_parting_one_layer_within_the_wire_J_m2": 3.08, "found_by": "learned potentials' searches over translations and the number of the wire's formula units, with the lowest forms relaxed in r²SCAN. The orientation and termination were chosen, and the interface was kept sharp.", "antisites": "The clean interface already has Si near a site of the crystal's Ni (1.1 Å from the plane). Sites here are named by their atoms in the clean cell. So a guest or vacancy in such an atom's place is really on the other sublattice, and its binding includes that antisite's removal, while the other element in its place restores the crystal's order."}, "in_the_perfect_crystal": [{"form": "in place of Si", "r²SCAN": {"site_without_the_guest": {"neighbours": "6 Ni at a mean 2.34 Å and 4 Si at a mean 2.91 Å", "Voronoi_volume_A3": 12.3}, "guest_to_neighbours_A": {"Ni": [2.29, 2.34, 2.35, 2.39, 2.42, 2.42], "Si": [2.71, 2.71, 3.16, 3.21, 3.34, 3.34, 3.35, 3.35, 3.36, 3.36]}, "guest_Voronoi_volume_A3": 12.9, "largest_move_of_the_host_A": 0.05, "guest_Bader_charge_e": -0.16}}], "at_the_interface": [{"form": "in place of Si, 1.0 Å from the plane", "such_places_per_nm2": 0.7, "r²SCAN": {"site_without_the_guest": {"neighbours": "5 Ni at a mean 2.40 Å, 3 Ta at a mean 2.76 Å and 7 Si at a mean 3.30 Å", "Voronoi_volume_A3": 13.9}, "guest_to_neighbours_A": {"Ni": [2.33, 2.34, 2.41, 2.5, 2.69], "Ta": [2.66, 2.67, 2.84], "Si": [2.99, 3.19, 3.23, 3.32, 3.55, 3.55, 3.63, 3.68]}, "guest_Voronoi_volume_A3": 14.4, "largest_move_of_the_host_A": 0.09, "guest_Bader_charge_e": -0.54, "segregation_energy_eV": -0.29}}, {"form": "in place of Si, 2.8 Å from the plane", "such_places_per_nm2": 0.7, "r²SCAN": {"site_without_the_guest": {"neighbours": "6 Ni at a mean 2.32 Å and 9 Si at a mean 3.16 Å", "Voronoi_volume_A3": 12.5}, "guest_to_neighbours_A": {"Ni": [2.27, 2.29, 2.34, 2.34, 2.43, 2.44], "Si": [2.79, 2.99, 3.16, 3.16, 3.31, 3.33, 3.35, 3.36, 3.36]}, "guest_Voronoi_volume_A3": 13.1, "largest_move_of_the_host_A": 0.12, "guest_Bader_charge_e": -0.12, "segregation_energy_eV": -0.25}}, {"form": "in place of Si, 1.1 Å from the plane", "such_places_per_nm2": 0.7, "r²SCAN": {"site_without_the_guest": {"neighbours": "5 Ni at a mean 2.37 Å, 3 Ta at a mean 2.84 Å and 5 Si at a mean 3.14 Å", "Voronoi_volume_A3": 12.9}, "guest_to_neighbours_A": {"Ni": [2.24, 2.32, 2.37, 2.42], "Ta": [2.55, 2.83, 2.96], "Si": [3.02, 3.05, 3.13, 3.26, 3.49, 3.6]}, "guest_Voronoi_volume_A3": 13.7, "largest_move_of_the_host_A": 0.19, "guest_Bader_charge_e": -0.53, "segregation_energy_eV": -0.24}}, {"form": "in place of Si, 3.0 Å from the plane", "such_places_per_nm2": 0.7, "r²SCAN": {"site_without_the_guest": {"neighbours": "5 Ni at a mean 2.32 Å and 2 Si at a mean 2.48 Å", "Voronoi_volume_A3": 12.9}, "guest_to_neighbours_A": {"Ni": [2.32, 2.33, 2.34, 2.38, 2.43], "Si": [2.44, 2.67]}, "guest_Voronoi_volume_A3": 13.5, "largest_move_of_the_host_A": 0.09, "guest_Bader_charge_e": -0.31, "segregation_energy_eV": -0.22}}, {"form": "in place of Si, 2.9 Å from the plane", "such_places_per_nm2": 0.7, "r²SCAN": {"site_without_the_guest": {"neighbours": "6 Ni at a mean 2.34 Å and 3 Si at a mean 2.79 Å", "Voronoi_volume_A3": 12.3}, "guest_to_neighbours_A": {"Ni": [2.3, 2.33, 2.37, 2.39, 2.41, 2.48], "Si": [2.58, 2.93, 3.02, 3.16]}, "guest_Voronoi_volume_A3": 13.0, "largest_move_of_the_host_A": 0.08, "guest_Bader_charge_e": -0.18, "segregation_energy_eV": -0.18}}, {"form": "in place of Si, 1.0 Å from the plane", "such_places_per_nm2": 0.7, "r²SCAN": {"site_without_the_guest": {"neighbours": "5 Ni at a mean 2.36 Å, 3 Ta at a mean 2.74 Å and 2 Si at a mean 2.77 Å", "Voronoi_volume_A3": 12.6}, "guest_to_neighbours_A": {"Ni": [2.27, 2.27, 2.35, 2.62, 2.63], "Ta": [2.6, 2.74, 2.75], "Si": [2.78, 3.04, 3.44, 3.44, 3.46]}, "guest_Voronoi_volume_A3": 13.3, "largest_move_of_the_host_A": 0.1, "guest_Bader_charge_e": -0.6, "segregation_energy_eV": -0.18}}, {"form": "in place of Si, 1.2 Å from the plane (the roomiest site)", "such_places_per_nm2": 0.7, "r²SCAN": {"site_without_the_guest": {"neighbours": "4 Ni at a mean 2.46 Å, 4 Si at a mean 2.75 Å and 3 Ta at a mean 2.80 Å", "Voronoi_volume_A3": 13.9}, "guest_to_neighbours_A": {"Ni": [2.41, 2.45, 2.62, 2.64], "Si": [2.65, 2.65, 2.98, 3.05], "Ta": [2.71, 2.78, 2.8]}, "guest_Voronoi_volume_A3": 14.5, "largest_move_of_the_host_A": 0.09, "guest_Bader_charge_e": -0.63, "segregation_energy_eV": -0.17}}, {"form": "in place of Si, 1.1 Å from the plane (the tightest site)", "such_places_per_nm2": 0.7, "r²SCAN": {"site_without_the_guest": {"neighbours": "6 Ni at a mean 2.33 Å, 3 Ta at a mean 2.76 Å and 6 Si at a mean 3.35 Å", "Voronoi_volume_A3": 11.7}, "guest_to_neighbours_A": {"Ni": [2.19, 2.22, 2.25, 2.44, 2.53, 2.63], "Ta": [2.67, 2.73, 2.86], "Si": [3.02, 3.38, 3.41, 3.47, 3.54, 3.54]}, "guest_Voronoi_volume_A3": 12.2, "largest_move_of_the_host_A": 0.07, "guest_Bader_charge_e": -0.5, "segregation_energy_eV": 0.18}}], "lowest_form": {"segregation_energy_eV": {"r²SCAN": -0.29, "PBEsol": -0.28, "RPBE": -0.26}, "agreement": "The methods agree on the sign. In r²SCAN, PBEsol and RPBE the interface binds the guest. They span 0.03 eV, or 10% of the largest."}, "cohesion": {"method": "The cell is parted between its two materials by 13 Å of vacuum, with a dipole correction, and relaxed. The change in the work of separation is the guest's energy on the faces less that in its lowest form at the interface (Rice and Wang's measure), so a positive one strengthens it and a negative one embrittles it. This is ideal brittle parting, with no plasticity, and it matters only as far as the guest gathers there. r²SCAN relaxed 9 of the potential's forms on the faces. The two materials stay joined at the cell's second interface.", "lab_check": "This sort missed its lab check, of the sign of a guest's effect on adhesion. With the guest in the lowest form that counted on either face, r²SCAN (in some cases r²SCAN+rVV10) had the right sign in 12 of 13 cases where it lowers a measured adhesion, and in 6 of 11 where it raises one (3 of 11 before we found values on oxides' faces unsound, and stopped counting them). With the guest kept on the wire's face those were 9 of 13 and 9 of 11. Most of the measurements are loose, and a bare face can be far more reactive than a real one.", "doubts": ["Some of these results are doubtful; see the notes after them."], "with_the_guest_on_the_face_of_the_wire": {"form": "in place of Si, 0.9 Å beyond the outermost plane of the face of NiSi", "r²SCAN": {"site_without_the_guest": {"neighbours": "6 Ni at a mean 2.30 Å and 4 Si at a mean 3.20 Å"}, "guest_off_that_site_A": 1.26, "guest_to_neighbours_A": {"Ni": [2.25, 2.28, 2.3, 2.38]}, "largest_move_of_the_host_A": 0.48, "guest_Bader_charge_e": -0.23, "change_in_work_function_eV": 0.04}}, "with_the_guest_on_the_face_of_the_other_material": {"form": "1.9 Å beyond the outermost plane of the face of TaN, with one Si site left empty on the other face", "r²SCAN": {"site_without_the_guest": {"neighbours": "5 Ni at a mean 2.37 Å and 3 Si at a mean 2.83 Å"}, "guest_to_neighbours_A": {"Ta": [2.56, 2.58, 2.7], "N": [3.38]}, "largest_move_of_the_host_A": 1.67, "guest_Bader_charge_e": -0.93, "change_in_work_function_eV": 0.08, "segregation_energy_eV": -2.83}, "change_in_work_of_separation_eV_per_guest": {"r²SCAN": -2.53, "PBEsol": -2.06}}, "notes_on_the_results": {"doubts": ["In r²SCAN, on the faces, the cell without the guest is magnetic, which may be an artefact.", "The clean NiSi parts more easily within itself, so this isn't where the joint would break, and its own atoms may also gain by staying on the other face."]}}, "structure": {"about": "The lowest form at the interface, relaxed in r²SCAN, in Å, from the guest outwards. The interface is normal to z.", "cell": [[5.11, 5.57, 0.0], [-15.33, 11.14, 0.0], [-0.8, 1.39, 23.283]], "atoms": "As 0.00 0.00 0.00; Ni -1.13 -0.47 -1.98; Ni 2.32 0.32 0.06; Ni 0.78 2.28 -0.13; Ni -2.49 0.25 0.02; Ta -0.53 1.51 2.12; Ta 1.37 -0.92 2.10; Ni 1.55 -1.08 -1.92; Ta -1.51 -1.17 2.10; Si -1.56 2.56 -0.01; Si -0.18 -2.59 -1.86; Si -2.51 -2.04 -0.15; Si 2.41 1.19 -1.95; Ni 1.48 -3.15 -0.24; Si 0.49 0.22 -3.51; Si 3.11 -1.72 -0.09; N -0.22 -0.20 3.56; Si -2.73 1.22 -2.06; Ta 2.42 1.80 2.10; Si -0.35 3.05 -2.03; Ni -0.98 -3.71 -0.10; Ta 0.29 -3.56 2.12; Ta -3.49 1.24 2.09; Ni -1.16 1.75 -3.72; Ni -3.71 -1.05 -1.90; N 0.84 2.46 3.54; N 2.68 0.10 3.55; Si -2.05 -1.66 -3.61; Ni 4.14 -0.40 -1.78; Ni 1.38 2.42 -3.57; Ni -3.83 2.47 -0.31; Ta 0.61 4.13 1.99; N -2.12 2.15 3.54; N 1.63 -2.56 3.57; N -1.32 -2.84 3.56; Ta 4.25 -0.52 2.08; N -3.19 -0.48 3.51; Si -4.78 0.26 -0.15; Ni 1.49 -3.18 -3.49; Ta -2.44 3.83 2.07; Si 3.20 -1.66 -3.45; Ta 3.22 -3.25 2.10; Ta -0.52 1.47 4.97; Ta 1.35 -0.89 4.99; Ta -1.60 -1.18 4.97; Ni -1.09 -3.87 -3.54; Ni -1.02 -0.38 -5.29; Ni 1.55 -1.05 -5.10; Si 2.52 -4.46 -1.86; Si -2.18 5.07 -0.18; Ni 5.30 -1.82 0.11; Si -0.14 -2.55 -5.15; Ni 4.11 -4.02 -0.25; Ni -1.02 5.26 -2.13; Ni -3.66 2.43 -3.78; Ta 2.43 1.76 4.98; Si 2.40 1.12 -5.18; Si -4.50 0.23 -3.70; Si -2.00 3.97 -3.79; Si 5.86 0.32 -0.05; N -1.04 4.79 3.50; Ni -3.53 4.53 -2.07; Si 5.14 -2.66 -1.94; Ta 0.27 -3.53 5.00; Si -0.15 3.02 -5.35; Ta -3.49 1.17 4.95; Si -2.69 1.15 -5.44; N 4.55 -2.26 3.55; Si -5.24 2.97 -2.12; N -0.26 -0.20 6.42; Ta 0.55 4.11 4.93; N -5.11 1.84 3.50; Ni -3.57 -1.04 -5.33; Ni 4.12 -0.37 -5.15; Ta 4.29 -0.60 4.99; Ta 2.09 -5.91 2.11; Ni -6.35 1.81 -0.50; Ni 4.11 -3.85 -3.57; N 5.63 0.38 3.57; Ta -2.42 3.81 4.94; Si 5.74 0.19 -3.46; Ta -5.42 3.51 1.97; Ta 3.22 -3.25 4.99; Si -4.76 4.89 -0.17; Ta -6.48 0.86 2.02; Si 0.64 0.18 -6.86; N 0.82 2.45 6.40; N 2.70 0.09 6.43; N -4.05 4.48 3.49; N 3.46 -4.91 3.57; N -2.15 2.14 6.39; N 1.62 -2.56 6.44; N -1.34 -2.84 6.43; Ta 6.13 -3.04 2.11; Ni 6.83 -1.09 -1.87; N -3.22 -0.49 6.40; Si 2.46 -4.42 -5.17; Si 3.36 -6.48 -0.01; Ni -1.02 1.74 -7.03; Si -1.96 -1.69 -6.93; Ni 1.48 2.39 -6.90; Ni -6.18 1.76 -3.84; Ni 4.31 -5.92 -1.98; Ni 1.46 -3.14 -6.78; Si 3.12 -1.61 -6.81; Si 5.02 -2.53 -5.22; Ta 5.01 -5.59 2.09; Ta -4.33 6.16 2.06; Ni -1.09 -3.85 -6.80; Si 6.19 -4.95 -0.15; Ni -3.54 4.53 -5.52; Ta -0.54 1.46 7.83; Ta 2.14 -5.89 4.98; Ni 7.45 -3.00 -0.09; Ta 1.35 -0.89 7.87; N -1.07 4.78 6.37; Ta -5.38 3.50 4.92; Ta -1.61 -1.18 7.87; Si -5.21 3.01 -5.51; Ta -6.45 0.87 4.93; Ni -6.10 -0.37 -5.45; N 4.57 -2.27 6.43; Ni -6.02 5.17 -2.11; Si -4.47 5.75 -3.79; Si -7.81 1.20 -2.23; Si -7.16 4.05 -0.20; Ni 6.70 -3.13 -3.63; N -5.10 1.85 6.38; Ni -3.58 2.42 -7.18; Si -4.46 0.22 -7.09; Si -1.89 3.92 -7.17; Ta 2.42 1.75 7.86; Ta 6.17 -2.96 4.97; Ni -0.89 -0.47 -8.47; N 7.51 -2.00 3.53; Ni 6.71 -1.03 -5.18; N 5.65 0.37 6.44; Si 0.63 -5.31 -6.80; Ta 0.27 -3.53 7.89; Ta -3.50 1.16 7.85; N 6.44 -4.64 3.53; Si 5.85 -5.31 -3.69; Ni 1.58 -1.07 -8.54; N -4.03 4.48 6.37; N 3.49 -4.91 6.42; Ni 4.01 -3.79 -6.87; Si -8.63 1.91 -0.08; Ta 0.54 4.10 7.83; N -6.99 4.20 3.50; Si 2.48 1.12 -8.48; Si -7.06 3.97 -3.74; N -8.07 1.55 3.52; Ni 4.16 -5.91 -5.26; Si -0.13 -2.71 -8.54; Ta -4.31 6.14 4.93; Ta 4.30 -0.61 7.89; Ta -2.43 3.80 7.81; Ta 5.10 -5.60 4.97; Ni 5.57 -7.20 -0.03; Ni -5.73 7.07 -0.26; Ta 3.23 -3.25 7.89; Si 7.82 -4.28 -1.94; Si -2.52 1.08 -8.75; Ta -8.36 3.23 2.12; Si 8.38 -1.62 -3.56; Si 0.18 2.79 -8.85; N -0.27 -0.20 9.28; Ni 4.14 -0.37 -8.41; Ni -3.44 -1.05 -8.70; Ta -7.29 5.87 1.98; Ni 6.83 -6.43 -2.01; Ni -6.17 1.72 -7.16; N 0.83 2.45 9.26; Si -7.79 1.14 -5.54; Ni -6.07 5.19 -5.46; N 2.69 0.09 9.30; N -5.92 6.82 3.49; N 5.37 -7.26 3.52; Ta 9.11 -2.68 2.03; N -2.17 2.15 9.24; N 1.63 -2.56 9.31; Ni -8.70 2.43 -3.86; N -1.35 -2.83 9.31; N -3.23 -0.49 9.29; Si 2.35 -4.29 -8.57; Si 5.22 -8.17 -2.07; Ni 6.59 -3.10 -6.92; Ta 2.15 -5.89 7.86; N 7.53 -1.98 6.41; Ta -5.38 3.50 7.81; Si 4.97 -2.52 -8.51; Ta -6.46 0.87 7.82; N 6.46 -4.62 6.40; Ta -8.34 3.21 4.95; Si 7.60 -4.41 -5.34; Si -4.52 5.78 -7.22; N -6.99 4.19 6.37; N -8.06 1.55 6.38; Ta 6.19 -2.96 7.86; Si 3.17 -7.16 -6.89; Si 5.73 -5.26 -6.97; N -1.09 4.78 9.23; Si 0.20 -0.95 -10.41; Ni -0.87 1.46 -10.37; Ta -7.27 5.84 4.92; Ni -3.48 4.55 -8.92; N 4.58 -2.29 9.33; Ni -6.00 -0.42 -8.81; Ni 9.24 -3.81 -3.74; Si -5.18 3.04 -8.84; Ni 1.62 1.11 -10.54; Ta 9.13 -2.66 4.94; N -5.09 1.84 9.26; Si -7.08 3.90 -7.12; Ta -0.58 1.52 10.66; Ni 1.38 -3.07 -10.24; Ni 6.67 -0.97 -8.45; Ta -4.30 6.14 7.82; Si 3.11 -1.33 -10.30; Ta 1.34 -0.89 10.74; Ni 6.71 -6.60 -5.43; N 5.62 0.37 9.33; Si -2.48 -2.30 -10.38; Ta 5.11 -5.59 7.86; Ta -1.61 -1.16 10.80; Si 5.04 -8.11 -5.44; N -4.04 4.48 9.23; N -5.92 6.82 6.37; N 5.38 -7.25 6.39; Ni -0.99 -4.10 -10.24; Ni 4.07 -5.78 -8.53; N 3.52 -4.92 9.29; Ta 2.37 1.77 10.74; Ni -3.44 2.39 -10.37; Si -1.70 3.85 -10.46; Si -4.39 0.24 -10.43; Ta 0.19 -3.49 10.80; Ta -3.50 1.16 10.78; Ta 0.48 4.11 10.69; Ni 3.88 -3.59 -10.20; Ta -2.44 3.79 10.66; Ni -8.77 2.40 -7.22; Ta 4.25 -0.60 10.80; Si 5.52 -0.48 -10.32; Ta 3.18 -3.32 10.78; Si -7.74 1.13 -8.92; Ta -8.34 3.21 7.83; Ni -6.23 5.18 -8.78; N 7.56 -2.01 9.25; Ni 9.12 -3.81 -7.06; Ta -7.26 5.85 7.83; N 6.48 -4.62 9.28; Ni -6.08 1.80 -10.46; Si 7.47 -4.33 -8.74; N -6.99 4.18 9.25; Ta 9.15 -2.66 7.82; N -8.08 1.55 9.25; Ta -5.38 3.46 10.68; Ni 6.45 -2.90 -10.26; Ta -6.52 0.89 10.72; Si 3.06 -6.78 -10.20; Ni 6.55 -6.53 -8.72; Ta 6.21 -2.94 10.75; Si 4.83 -8.03 -8.72; Si 5.60 -5.13 -10.36; Si -4.80 5.78 -10.48; N -5.87 6.83 9.23; Ta 7.24 -0.37 10.71; Ta -4.28 6.10 10.74; Ta 5.18 -5.56 10.80; Si -7.37 3.82 -10.39; Ni -9.06 2.38 -10.34; Ta -8.35 3.21 10.71; N -9.91 3.90 9.25; Ni 8.86 -3.53 -10.42; Ta -7.19 5.86 10.69; Ta 9.18 -2.63 10.65"}, "run_times": ["relaxations with the learned potential PET-MAD, which propose the guest's sites, 3 runs (96 to 277 atoms): 75 to 1,103 s each on 16 vCPUs (AMD EPYC).", "r²SCAN relaxation, 2 runs (96 atoms): 131 to 144 s each on 8 vCPUs (AMD EPYC).", "r²SCAN single point, with a search for lower electronic states, in the DFT code, 2 runs (96 atoms): 654 to 1,103 s each on 8 vCPUs (AMD EPYC, Intel Xeon).", "PBEsol stresses of the perfect crystal, for its lattice, in the DFT code (8 atoms): 54 s on 16 vCPUs (AMD EPYC).", "PBEsol single point, with a search for lower electronic states, in the DFT code, 2 runs (96 atoms): 227 to 303 s each on 8 vCPUs (AMD EPYC).", "RPBE stresses of the perfect crystal, for its lattice, in the DFT code (8 atoms): 49 s on 16 vCPUs (AMD EPYC).", "RPBE single point, with a search for lower electronic states, in the DFT code, 2 runs (96 atoms): 220 to 293 s each on 8 vCPUs (AMD EPYC).", "r²SCAN relaxation, 11 runs (277 atoms): 597 to 2,520 s each on 16 vCPUs (AMD EPYC, Intel Xeon).", "r²SCAN relaxation, 16 runs (277 atoms): 20 to 87 s each on one H100.", "r²SCAN single point, with a search for lower electronic states, in the DFT code, 2 runs (277 atoms): 90 to 620 s each on one H200.", "r²SCAN single point, with a search for lower electronic states, in the DFT code, 10 runs (277 atoms): 93 to 745 s each on one H100.", "PBEsol single point, with a search for lower electronic states, in the DFT code, 3 runs (277 atoms): 43 to 86 s each on one H100.", "PBEsol single point, with a search for lower electronic states, in the DFT code, 2 runs (277 atoms): 42 to 70 s each on one H200.", "RPBE single point, with a search for lower electronic states, in the DFT code, 3 runs (277 atoms): 48 to 92 s each on one H100.", "RPBE single point, with a search for lower electronic states, in the DFT code, 2 runs (277 atoms): 54 to 83 s each on one H200.", "r²SCAN relaxation (277 atoms): 28 s on one H200."]}